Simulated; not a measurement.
{"formula": "Zr3Ru4Al", "space_group": "R-3m", "property": "Mössbauer parameters", "of": {"nucleus": "99Ru"}, "method": {"name": "r²SCAN", "program": "dft", "known_error": "In our tests its isomer shifts missed 11 measured ones by 0.06 mm/s on average, of a range of 1.9."}, "notes": ["The parameters are for atoms at rest. Velocities are for the γ ray of 89.4 keV. The coupling is eQVzz, for the excited level's tabulated quadrupole moment Q of +231 mb (Stone, IAEA, INDC(NDS)-0833, 2021). A site's number counts its element's sites in the structure's order.", "The isomer shift is against Ru metal, from the density at the nucleus by a straight line that is fitted to the measured shifts of 11 sites. Four of those are complex ions, which we calculated in salts of our own choice. We haven't compared this nucleus's calculated couplings with measured ones."], "caution": "The crystal's structure or ground state is in some doubt; see the notes after the results.", "values": {"sites": {"Ru1": {"isomer_shift_mm_per_s": -0.26, "quadrupole_coupling_mm_per_s": 0.35, "Vzz_1e21_V_per_m2": 4.46, "asymmetry": 0, "Vzz_axis": "along c (towards a neighbouring Zr)"}, "Ru2": {"isomer_shift_mm_per_s": -0.13, "quadrupole_coupling_mm_per_s": -0.19, "Vzz_1e21_V_per_m2": -2.49, "asymmetry": 0, "Vzz_axis": "along c (along its bonds to Al and Zr)"}}, "mean_isomer_shift_mm_per_s": -0.19}, "structure": {"cell": {"a": 4.52, "c": 22.154}, "sites": [["Zr", "3a", 0, 0, 0], ["Zr", "6c", 0, 0, 0.2448], ["Ru", "6c", 0, 0, 0.1245], ["Ru", "6c", 0, 0, 0.3759], ["Al", "3b", 0, 0, 0.5]], "relaxed_in": "r²SCAN", "starting_structure": "a guess, made by putting other elements into another crystal's structure, and relaxing or resizing it with learned potentials"}, "ground_state": {"method": "r²SCAN", "program": "dft", "energy_above_hull_meV_per_atom": 0, "magnetic_order": "none"}, "notes_on_the_results": {"notes": ["By Löwdin's projections, Ru1's d orbitals hold 7.50 electrons, and dxy + dx²−y² − (dxz + dyz)/2 − dz² is +0.03, with z along the axis of Vzz; Ru2's d orbitals hold 7.45 electrons, and dxy + dx²−y² − (dxz + dyz)/2 − dz² is −0.01, with z along the axis of Vzz. These counts move charge from anions to cations, so they compare only between sites with like neighbours, and to about 0.03 electron. A positive imbalance makes Vzz more positive, but uneven p orbitals, which aren't counted, often outweigh it.", "The remaining notes are on the crystal's structure and ground state.", "Learned potentials relaxed some other structures of this formula and put them higher, and DFT didn't calculate them, so one may still be lower."]}, "run_times": {"this_property": ["r²SCAN single point with electric field gradients (8 atoms, 2,916 k-points): 11 s on 16 vCPUs (AMD EPYC).", "r²SCAN single point with electric field gradients (8 atoms, 1,372 k-points): 13 s on 4 vCPUs (AMD EPYC).", "r²SCAN single point (8 atoms, 864 k-points): 18 s on 4 vCPUs (AMD EPYC).", "Together these used 5.0 vCPU-minutes."]}}